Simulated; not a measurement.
{"formula": "Na2SeO4", "space_group": "Cmcm", "property": "band gap", "method": {"name": "HSE06, without phonons or spin–orbit coupling, but for the values that name the coupling", "program": "dft", "known_error": "In our tests on crystals other than halides to which it gave 4 to 6 eV, HSE06 missed 14 measured band gaps by 0.4 eV on average, nearly always too narrow, and 28 edges of absorption by as much, either way."}, "notes": ["Coordinates of k are in the reciprocal axes of the conventional cell."], "structure": {"cell": {"a": 5.896, "b": 9.203, "c": 7.067}, "sites": [["Na", "4a", 0, 0, 0], ["Na", "4c", 0, 0.3151, 0.25], ["Se", "4c", 0, 0.6485, 0.25], ["O", "8f", 0, 0.2482, 0.5617], ["O", "8g", 0.2261, 0.5417, 0.25]], "relaxed_in": "r²SCAN", "starting_structure": "a guess, made by putting other elements into another crystal's structure, and relaxing or resizing it with learned potentials"}, "values": {"band_gap_eV": 5.57, "gap_type": "indirect", "valence_top_at": "zone-boundary point k = (0, 1, 0)", "conduction_bottom_at": "Γ", "least_direct_gap_eV": 5.72, "least_direct_gap_at": "Γ", "band_gap_with_spin_orbit_eV": 5.57}, "ground_state": {"method": "r²SCAN", "program": "dft", "energy_above_hull_meV_per_atom": 16, "band_gap_eV": 4.32, "magnetic_order": "none"}, "notes_on_the_results": {"notes": ["Spin–orbit coupling doesn't change the gap in r²SCAN on this structure, and so is taken not to change HSE06's.", "The remaining notes are on the crystal's structure and ground state.", "The crystal lies 16 meV per atom above another structure of this formula, a measured one (COD 2106359) in space group Fddd."]}, "run_times": {"this_property": ["HSE06 single point with band energies (14 atoms, 36 k-points, bands at 4 k-points): 8 s on 16 vCPUs (AMD EPYC).", "r²SCAN+SOC single point with band energies (14 atoms, 48 k-points, with a search for the band edges over many further k-points): 5 s on 16 vCPUs (AMD EPYC).", "Together these used 3.5 vCPU-minutes.", "Of these, the runs added for a study of the band edges with spin–orbit coupling (methods run: r²SCAN+SOC) used 80 vCPU-seconds.", "A calculation may also rest on runs that weren't added for it."]}}